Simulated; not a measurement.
{"formula": "Fr3Cl2F", "space_group": "P-3m1", "property": "spin–orbit splittings at the band edges", "method": {"name": "r²SCAN with spin–orbit coupling", "program": "dft", "known_error": "In our tests on 11 semiconductors with no atom heavier than tellurium, r²SCAN's split-off energies were typically 5% under the measured ones (in Carrier and Wei, arXiv:cond-mat/0403409), while its gaps are usually too narrow, and its spin splittings have had only one test against measurement (Sakano et al., arXiv:1205.3005)."}, "notes": ["The bands, and so the gap, were made self-consistent with spin–orbit coupling, with no atom moved.", "The crystal has an inversion, which with time reversal keeps every level twofold, so no band's spins are split.", "The remaining notes are on the crystal's structure and ground state.", "Nearly all the compounds of Fr from which the hull is built are copies of like elements' compounds, so a missing competing phase is likelier than usual.", "The gap of a halide in r²SCAN+rVV10 is typically 25 to 35% too narrow, by our tests.", "With spin–orbit coupling a gap in r²SCAN+rVV10 is usually too narrow, so it needn't be nearer the real one than the gap without."], "values": {"r²SCAN_gap_without_the_coupling_eV": 4.99, "r²SCAN_gap_with_the_coupling_eV": 4.84, "valence_top_at": "M", "conduction_bottom_at": "Γ", "valence_spin_splitting_meV": 0, "valence_spin_splitting_coefficient_α_eV_Å": 0, "conduction_spin_splitting_meV": 0, "conduction_spin_splitting_coefficient_α_eV_Å": 0}, "structure": {"cell": {"a": 4.669, "c": 12.036}, "sites": [["Fr", "1a", 0, 0, 0], ["Fr", "2d", "1/3", "2/3", 0.3687], ["Cl", "2d", "1/3", "2/3", 0.8154], ["F", "1b", 0, 0, 0.5]], "relaxed_in": "r²SCAN+rVV10", "starting_structure": "a guess, made by putting other elements into another crystal's structure, with its cell estimated from like compounds, by learned potentials and a fit to DFT's volumes"}, "ground_state": {"method": "r²SCAN+rVV10", "program": "dft", "energy_above_hull_meV_per_atom": 52, "magnetic_order": "none"}, "notes_on_the_results": {"notes": ["Without the coupling, the valence edge at M has three levels within 113 meV. With it, the second pair of levels there lies 49 meV lower than the first, and the third 452 meV lower. The closest fit to one threefold level has a split-off energy of 420 meV. That doesn't count as a value, since without the coupling another level lies only 211 meV beyond them, and may be among those pairs.", "Without the coupling, the conduction edge isn't a threefold level that lies clear of the other bands, so it gets no split-off energy."]}, "run_times": {"this_property": ["r²SCAN single point, 2 runs (6 atoms): 6 s (50 k-points) and 13 s (192 k-points) on 4 vCPUs (Intel Xeon).", "r²SCAN single point with band energies, 2 runs (6 atoms, 50 k-points): 11 s (bands at 16 k-points) and 16 s (bands at 51 k-points) on 4 vCPUs (Intel Xeon).", "r²SCAN+SOC single point with band energies (6 atoms, 50 k-points, with a search for the band edges over many further k-points): 91 s on 16 vCPUs (Intel Xeon).", "Together these used 27 vCPU-minutes."]}}